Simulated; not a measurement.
{"formula": "CaWO4", "space_group": "I4_1/a", "property": "point defect", "of": {"defect": "O vacancy"}, "method": {"name": "r²SCAN supercell at one k-point, searched from several starting structures in PBEsol, corrected for its size, and set against HSE06's band edges", "program": "VASP 6.6.1, with our DFT code for the band edges and the permittivity, and pydefect 0.10.1 for the correction", "known_error": "Seven anion vacancies' levels were 0.6 eV from measured ones on average; formation energies were 0.5 eV off for Schottky and Frenkel pairs, nearly all in halides, and a like calculation of neutral oxygen vacancies was 0.8 eV off."}, "notes": ["Charges from +2 to 0 were calculated, in a supercell of 60 atoms whose images lie 10.0 Å apart. There, at one mean-value k-point, away from Γ, VASP relaxed five defect structures with PBEsol, and then, with r²SCAN, the best at each charge that the defect held. A relaxation stops, often at its first step in the second functional, once it is predicted to gain under 4 meV more in the first or 8 meV in the second, and that gain is counted. One that runs out of steps may have up to 50 meV left. The size correction (after Kumagai and Oba) uses a static permittivity of 9.3 to 10.9 by axis.", "In such a compound of W, HSE06's gap may be too wide as well as too narrow, and the levels' depths err with it. The edges' error also passes into the formation energies of charged states, and of those with a shallow or localised carrier.", "The remaining notes are on the crystal's structure and ground state.", "In a wide-gap oxide of Ti, V, Nb, Ta, Mo or W, the gap in r²SCAN is typically 0 to 15% below the measured edge of absorption, by our tests."], "caution": "Some of these results are doubtful; see the notes after them.", "structure": {"origin_choice": 2, "cell": {"a": 5.243, "c": 11.342}, "sites": [["Ca", "4a", 0, 0.25, 0.125], ["W", "4b", 0, 0.25, 0.625], ["O", "16f", 0.1533, 0.0086, 0.711]], "relaxed_in": "r²SCAN", "starting_structure": "a measured one from the Crystallography Open Database"}, "values": {"host_band_gap_eV": 5.69, "stable_charges": [2, 1, 0], "further_charges_may_be_stable": true, "transition_levels": [{"charges": "+2/+1", "above_valence_band_eV": 2.44, "below_conduction_band_eV": 3.25}, {"charges": "+1/0", "above_valence_band_eV": 3.63, "below_conduction_band_eV": 2.06}], "formation_energy_with_fermi_level_at_valence_band_top_eV": {"+2": -3.87, "+1": -1.43, "0": 2.2}, "formation_energy_with_fermi_level_in_mid_gap_eV": 1.41, "growth_for_these_energies": {"favours_the_defect": "most", "chemical_potentials_from_elements_at_0_K_eV": {"O": -3.53}, "in_equilibrium_with": ["elemental W", "solid Ca₃WO₆ from the Materials Project"]}, "opposite_growth": {"chemical_potentials_from_elements_at_0_K_eV": {"O": -1.1}, "in_equilibrium_with": ["O₂ gas at 1000 K and 1 bar"], "adds_to_formation_energy_eV": 2.43}, "unpaired_electrons": {"+2": 0, "+1": 1, "0": 0}, "capture_of_a_carrier": {"charge_before": 2, "captures": "electron", "zero_phonon_line_eV": 3.25, "relaxation_energy_eV": 1.45, "mean_phonon_energy_meV": 51, "huang_rhys_factor": 28.8, "classical_barrier_to_nonradiative_capture_eV": 0.55, "emission_peak_if_radiative_eV": 1.8, "emission_width_at_300_K_eV": 0.74}}, "ground_state": {"method": "r²SCAN", "program": "our DFT code", "energy_above_hull_meV_per_atom": 0, "magnetic_order": "none"}, "notes_on_the_results": {"notes": ["Aligned by the mean electrostatic potential, HSE06's valence-band top lies 0.70 eV below r²SCAN's, and its conduction-band bottom 0.45 eV above r²SCAN's, whose gap is 4.53 eV with the supercell's settings. These values leave out spin–orbit coupling, which narrows the ground state's gap by 0.04 eV. Unless it is said below, a deep level stays put while those edges move, so its depth changes by that edge's shift.", "At a charge of +2, its nearest W (at first 1.79 Å away) moves about 0.1 Å outwards. At a charge of +1, with one unpaired electron and 80% of the atoms' spin on one W, its nearest W (at first 1.79 Å away) moves about 0.05 Å outwards. At a charge of 0, its nearest W (at first 1.79 Å away) moves by under 0.05 Å on average.", "At a charge of +2 the defect can capture an electron from the conduction-band bottom, which frees 3.25 eV. The atoms then move, by 6.0 amu^½ Å in mass-weighted distance, and give 1.45 eV to phonons, so the emission peaks at 1.80 eV. Of that relaxation, 0.38 eV is the correction for the cell's size, mostly for the ions' polarisation beyond it. The motion and its forces are only those within the cell. By the forces that set off that motion, the phonons' mean energy is 51 meV, and so the Huang–Rhys factor is 29. That makes the band 0.64 eV wide at half its height in the cold, and 0.74 eV at 300 K. The two states' parabolas cross 0.55 eV up, which is the classical barrier to capture without light. Any error in HSE06's gap passes into these energies. Stiff modes rule the phonons' mean energy, so the Huang–Rhys factor is a lower bound. The electron is taken from its band's edge, though by this method it first traps itself in this crystal, by 0.82 eV, which would lower the zero-phonon line by as much. In our tests in GaN, this method's emission peaks were 0.15 to 0.9 eV too low.", "No run was made at a negative charge, since the search stops where PBEsol shows no level of the defect's own for more electrons, so such a state isn't ruled out.", "O₂ is taken as no richer than at 1000 K and 1 bar, and all else is at 0 K. With the Fermi level less than 1.93 eV above the valence-band top its energy is below zero, so it would form until it had pushed the Fermi level back.", "The remaining notes are on the crystal's structure and ground state.", "An estimate puts this formula's other structure higher. It rests on a stored DFT result in our DFT code's r²SCAN+rVV10, shifted by a fit to the scale of our DFT code's r²SCAN. Only the shift depends on a structure that a learned potential relaxed."]}, "run_times": {"this_property": ["Our DFT code, r²SCAN single point (12 atoms, 75 k-points): 6 s on 4 vCPUs (AMD EPYC).", "Our DFT code, HSE06 single point with band energies (12 atoms, 32 k-points, bands at 1 k-point): 16 s on 16 vCPUs (AMD EPYC).", "Our DFT code, r²SCAN single point with band energies (12 atoms, 128 k-points, bands at 4 k-points): 9 s on 4 vCPUs (AMD EPYC).", "Our DFT code, r²SCAN DFPT Γ-point phonons, permittivity and Born charges with their ground state (12 atoms, 75 k-points, further k-points of its own for the field's response): 15 s on 16 vCPUs (AMD EPYC).", "pydefect, finite-size charge corrections, 8 runs: 2 to 3 s each on 4 vCPUs, summing to 19 s.", "Its runs, timed or not, include those on the perfect crystal, and any on an element, but not those behind its hull of competing phases."]}}